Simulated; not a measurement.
{"formula": "LaCo2Ga5", "space_group": "Immm", "property": "orbital make-up of the electronic states", "method": {"name": "r²SCAN, with Löwdin's projections of the states", "program": "our DFT code", "known_error": "In our tests on 61 crystals, our DFT code and VASP agreed within 0.05 eV on a centre and 1 point on a share nine times in ten, but another choice of orbitals often changes a share by 10 to 60% of itself, and typically moves a centre by 0.1 eV, or by 0.3 for an early metal's d and 0.7 for a metal's p."}, "notes": ["Our DFT code projects the states on free atoms' orbitals, made orthogonal by Löwdin's method, and our own script averages over energy, so counts and shares are approximate.", "A shell's centre is the mean energy of the middle 80% of its filled states, over all its element's atoms, and its marks are the means around their 10% and 90% points. Its count includes its share of the bonds, so a formally empty shell has one too.", "Energies are from the Fermi level, and states are counted down to −12 eV, or −17 for La 5d, Ga 4s and Ga 4p. A shell may have gaps between its marks, so its centre is a mean and needn't be a level. Weight in a distant band can pull a mark far out, and the centre too.", "Densities of states are of both spins, and are converged to about 5%, except beside narrow peaks and in dips. Those at the Fermi level are averaged over about 0.1 eV, so beside a steep edge they take in its tail.", "The rest of the states lies in shells that aren't named, such as most elements' outer s, or in no orbital, as between the atoms. Most metals' empty p shells aren't projected on, so their neighbours' counts and shares take in part of that weight.", "The d shell of La is wide enough to take in part of the neighbours' states, so its weight in the filled states and at the Fermi level can be too high.", "The f shell of La is empty in the free atom, so its count is mixed in from other states, and its weight in the filled states and at the Fermi level depends much on the projection.", "The remaining notes are on the crystal's structure and ground state.", "r²SCAN puts the magnetic metals Cr, Fe and Co too low in energy beside many of their compounds, so one that has been made can seem unstable, most of all where that element is among its competing phases."], "caution": "The crystal's structure or ground state is in some doubt; see the notes after the results.", "structure": {"cell": {"a": 4.007, "b": 6.835, "c": 9.815}, "sites": [["La", "2a", 0, 0, 0], ["Co", "4j", 0.5, 0, 0.2702], ["Ga", "2d", 0.5, 0, 0.5], ["Ga", "8l", 0, 0.1927, 0.3382]], "relaxed_in": "r²SCAN", "starting_structure": "a calculated one, made by putting other elements into a structure from the Materials Project or the Crystallography Open Database and relaxing it with the learned potential PET-OMat"}, "values": {"filled_shells": {"La 5d": {"electrons_per_atom": 2.1, "centre_eV": -2.45, "lower_mark_eV": -6.9, "upper_mark_eV": -0.5}, "La 4f": {"electrons_per_atom": 0.2, "centre_eV": -1.41, "lower_mark_eV": -4.5, "upper_mark_eV": -0.2}, "Co 3d": {"electrons_per_atom": 8.0, "centre_eV": -1.54, "lower_mark_eV": -3.1, "upper_mark_eV": -0.5}, "Ga 4s": {"electrons_per_atom": 1.1, "centre_eV": -6.53, "lower_mark_eV": -9.8, "upper_mark_eV": -2.8}, "Ga 4p": {"electrons_per_atom": 2.1, "centre_eV": -3.51, "lower_mark_eV": -8.3, "upper_mark_eV": -0.8}}, "states_at_the_fermi_level_per_eV_per_atom": 0.49, "mean_states_per_eV_per_atom_in_ranges_from_the_fermi_level": {"−1.5 to 0 eV": 0.98, "−0.3 to 0 eV": 0.56, "0 to 0.3 eV": 0.42, "0 to 1.5 eV": 0.39}, "shares_at_the_fermi_level_percent": {"Co 3d": 49, "Ga 4p": 30, "La 5d": 10, "Ga 4s": 3, "La 4f": 3, "the rest": 4}, "states_at_the_fermi_level_per_eV_per_atom_of_its_element": {"La 5d": 0.41, "La 4f": 0.11, "Co 3d": 0.97, "Ga 4s": 0.026, "Ga 4p": 0.24}}, "ground_state": {"method": "r²SCAN", "program": "our DFT code", "energy_above_hull_meV_per_atom": 25, "magnetic_order": "antiferromagnetic", "kind_of_order_is_decided_in_this_method": false}, "notes_on_the_results": {"notes": ["Within 1.5 eV of the Fermi level the density of states, per eV and atom and averaged over about 0.1 eV, is highest (1.42) at −1.20 eV. It stays above half of that from −2.78 to −0.33 eV, which reaches beyond those 1.5 eV. Within 1.5 eV of the Fermi level it is lowest (0.34) at +0.55 eV.", "The remaining notes are on the crystal's structure and ground state.", "The magnetic order is undecided, since the lowest states are too close to rank with confidence. Only some starts reach its moments, and DFT often gives such a metal moments that the real one lacks, so this one's may not be real."]}, "run_times": {"this_property": ["Our DFT code, r²SCAN single point with density of states (16 atoms, 245 k-points, 1,440-point k-mesh for the density of states, spin-polarised): 2.0 min on 16 vCPUs (AMD EPYC)."]}}